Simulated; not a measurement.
{"formula": "CaV2As2", "space_group": "I4/mmm", "property": "relaxed structure and formation energy", "method": {"name": "r²SCAN", "program": "dft", "known_error": "On magnetic metals in our tests, it missed measured formation enthalpies by 0.08 eV per atom and volumes by 2% on average. Its competing phases and elements may have used any of our builds. Put on one zero, their energies agreed within 0.13 meV per atom in nine of ten, but about one magnetic run in fifty ended in another state."}, "notes": ["A learned potential took the relaxation's first steps, and DFT finished it. No distortion of lower symmetry was looked for, except any that an order of spins or orbitals brings, so the crystal may be unstable against one.", "The hull is built from a list of measured and predicted phases of these elements, in the same method. Most of those were relaxed by a learned potential and then loosely by DFT, which in a few left the potential's cell as it was.", "In our tests the cohesive energies of 22 transition metals missed by 0.4 eV per atom on average, and a compound carries its elements' errors in proportion.", "The states at the Fermi level are averaged over about 0.1 eV.", "Our list of phases has no other structure of this formula, so none was compared."], "caution": "Some of these results are doubtful; see the notes after them.", "values": {"formation_energy_eV_per_atom": -0.799, "energy_above_hull_meV_per_atom": 73, "cohesive_energy_eV_per_atom": 4.23, "band_gap_eV": 0.0, "states_at_fermi_level_per_eV_per_atom": 0.54, "unenhanced_sommerfeld_coefficient_mJ_per_K2_per_mol_of_atoms": 1.27, "density_g_per_cm3": 5.08, "volume_Å3_per_atom": 19.08, "magnetic_order": "antiferromagnetic", "kind_of_order_is_decided_in_this_method": true, "net_moment_μB_per_formula_unit": 0.0, "dimensions_of_bonding": 3, "is_polar": false, "nearest_neighbours_Å": {"V–As": 2.5, "Ca–As": 3.17}, "neighbours": {"Ca": "8 As at 3.17 Å [CaAs₈ cube]", "V": "4 As at 2.50 Å and 4 V at 2.73 Å [VAs₄ tetrahedron, angles 101 to 114°]", "As": "4 V at 2.50 Å and 4 Ca at 3.17 Å"}, "shortest_distances_of_other_pairs_Å": {"Ca–V": 3.74, "Ca–Ca": 3.86}, "lowest_mixture_of_other_formulas": [{"formula": "V4As3", "space_group": "C2/m", "share_of_atoms": 0.49, "formation_energy_eV_per_atom": -0.629, "structure_is_from": "the Materials Project"}, {"formula": "Ca4As3", "space_group": "Pbam", "share_of_atoms": 0.35, "formation_energy_eV_per_atom": -1.372, "structure_is_from": "the Materials Project"}, {"formula": "V3As", "space_group": "Pm-3n", "share_of_atoms": 0.16, "formation_energy_eV_per_atom": -0.527, "structure_is_from": "the Materials Project"}], "energy_above_that_mixture_meV_per_atom": 73}, "structure": {"cell": {"a": 3.86, "c": 12.81}, "sites": [["Ca", "2a", 0, 0, 0], ["V", "4d", 0, 0.5, 0.25], ["As", "4e", 0, 0, 0.3747]], "relaxed_in": "r²SCAN", "before_relaxation": {"source": "a calculated one from the Open Quantum Materials Database", "space_group": "I4/mmm", "cell": {"a": 3.795, "c": 12.816}, "sites": [["Ca", "2a", 0, 0, 0], ["V", "4d", 0, 0.5, 0.25], ["As", "4e", 0, 0, 0.3767]]}}, "notes_on_the_results": {"notes": ["Through its 8 As, Ca shares faces with 4 Ca, edges with 4 Ca and 8 V, and corners with 16 V. Through its 4 As, V shares edges with 4 Ca and 4 V, and corners with 8 Ca and 4 V (V–As–V 101°).", "The formation energy is relative to fcc Ca, bcc V and black As (not its usual form).", "Only some starts reach its moments, and DFT often gives such a metal moments that the real one lacks, so this one's may not be real."]}, "run_times": {"relaxation_and_ground_state": ["The learned potential PET-OMat, first guess at the structure, which DFT may not use (5 atoms): 11 s on 4 vCPUs (AMD EPYC).", "r²SCAN single point, 22 runs: from 5 s (5 atoms, 400 k-points, light settings) to 30 s (5 atoms, 1,024 k-points, spin-polarised) on 4 vCPUs, summing to 4.0 min.", "r²SCAN single point, 7 runs (spin-polarised): from 8 s (10 atoms, 288 k-points, light settings) to 54 s (10 atoms, 512 k-points) on 16 vCPUs, summing to 2.1 min.", "r²SCAN relaxation, 3 runs (5 atoms, 400 k-points): from 11 s (6 steps) to 17 s (spin-polarised, 6 steps) on 4 vCPUs, summing to 40 s.", "r²SCAN relaxation, 3 runs (spin-polarised): from 9 s (10 atoms, 196 k-points, 7 steps) to 20 s (20 atoms, 98 k-points, 6 steps) on 16 vCPUs, summing to 41 s.", "r²SCAN single point with band energies (10 atoms, 512 k-points, bands at 126 k-points, spin-polarised): 21 s on 16 vCPUs (AMD EPYC).", "Together these used 69 vCPU-minutes."]}}